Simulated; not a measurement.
{"formula": "LaCu2", "space_group": "I4_1/amd", "property": "plasma frequency and Fermi velocity", "method": {"name": "r²SCAN", "program": "The DFT code and BoltzTraP2 26.3.1", "known_error": "In our tests on 28 metals, its plasma frequencies missed the measured ones by 13% in the median and were mostly too high, most of all in the magnets Fe and FeSn, at 1.7 and 2.6 times the measured."}, "notes": ["BoltzTraP2 interpolated the bands from 1066 irreducible k-points. The sums over the Fermi surface are at 300 K, without spin–orbit coupling. The plasma frequency is Drude's, unscreened. All electrons are taken to have one mean free path λ, which isn't calculated. Correlations that make electrons heavier are left out."], "caution": "The crystal's structure or ground state is in some doubt; see the notes after the results.", "structure": {"origin_choice": 2, "cell": {"a": 4.026, "c": 15.433}, "sites": [["La", "4a", 0, 0.75, 0.125], ["Cu", "8e", 0, 0.25, 0.2938]], "relaxed_in": "r²SCAN", "starting_structure": "a calculated one from the Alexandria database"}, "values": {"plasma_frequency_eV": 3.93, "rms_fermi_velocity_1e5_m_per_s": 4.38, "resistivity_times_mean_free_path_1e-16_ohm_m2": 15.1, "lowest_plasma_frequency_eV": 3.92, "highest_plasma_frequency_eV": 3.94, "resistivity_times_mean_free_path_along_best_axis_1e-16_ohm_m2": 13.4, "resistivity_times_mean_free_path_along_worst_axis_1e-16_ohm_m2": 16.1}, "ground_state": {"method": "r²SCAN", "program": "dft", "energy_above_hull_meV_per_atom": 11, "magnetic_order": "none"}, "notes_on_the_results": {"notes": ["The plasma frequency is 3.92 eV in the ab plane and 3.94 along c, with a root mean square of 3.93. On their own k-mesh, these sums have 0.64 states per eV and atom at the Fermi level.", "The resistivity times λ is 16.1 × 10⁻¹⁶ Ω m² in the ab plane and 13.4 along c, with a harmonic mean of 15.1.", "The remaining notes are on the crystal's structure and ground state.", "The crystal lies 11 meV per atom above another structure of this formula, a measured one (COD 1524225) in space group P6/mmm."]}, "run_times": {"this_property": ["r²SCAN single point with band energies, 2 runs (6 atoms, 400 k-points): 9 s (bands at 65 k-points) and 15 s (bands at 161 k-points) on 4 vCPUs (AMD EPYC).", "r²SCAN single point with band energies, 5 runs (6 atoms, 400 k-points): from 9 s (bands at 387 k-points) to 12 s (bands at 1,066 k-points) on 16 vCPUs (AMD EPYC), summing to 52 s.", "BoltzTraP2, band interpolation and Boltzmann transport, 4 runs (6 atoms, 5 bands): from 4 s (387 irreducible k-points) to 11 s (1,066 irreducible k-points) on 4 vCPUs (AMD EPYC), summing to 26 s.", "Together these used 17 vCPU-minutes."]}}